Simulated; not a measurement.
{"formula": "Rh3S4", "space_group": "Fd-3m", "property": "magnetic ground state among collinear orders", "method": {"name": "r²SCAN", "program": "dft", "known_error": "On metals with no moment on V to Ni or in an f shell in our tests, it told rightly whether a magnet has a net moment or is an antiferromagnet in 4 of 7, gave moments to 7 of 18 that have no magnetic order, and made weak magnets' moments several times too large. Its competing phases and elements may have used any of our builds. Put on one zero, their energies agreed within 0.13 meV per atom in nine of ten, but about one magnetic run in fifty ended in another state."}, "notes": ["The moments are spins alone, and a site's is that within a sphere whose radius is about 0.4 of its atom's shortest bond.", "A label such as Rh1 counts that element's sites, in the structure's order."], "caution": "Some of these results are doubtful; see the notes after them.", "values": {"magnetic_order": "antiferromagnetic", "kind_of_order_is_decided_in_this_method": false, "net_moment_μB_per_formula_unit": 0.0, "site_moments_μB": {"Rh1": [0.27, -0.27]}, "list_of_orders": [{"order": "the ground state's order (spins opposed in all of the Rh1–Rh1 pairs at 4.25 Å)", "energy_meV_per_magnetic_atom": -8.4}, {"order": "no moments", "energy_meV_per_magnetic_atom": 0}]}, "structure": {"origin_choice": 2, "cell": {"a": 9.808}, "sites": [["Rh", "8a", 0.125, 0.125, 0.125], ["Rh", "16d", 0.5, 0.5, 0.5], ["S", "32e", 0.2583, 0.2583, 0.2583]], "relaxed_in": "r²SCAN", "starting_structure": "a guess, made by putting other elements into another crystal's structure, and relaxing or resizing it with learned potentials"}, "ground_state": {"method": "r²SCAN", "program": "dft", "energy_above_hull_meV_per_atom": 72}, "notes_on_the_results": {"notes": ["By their coarse meshes of k-points, the list's energies can be several meV off.", "The crystal lies 72 meV per atom above another structure of this formula, one from the Materials Project in space group C2/m.", "The magnetic order is undecided, since the lowest states are too close to rank with confidence. The values are for one of them. Spins are opposed in all of the Rh1–Rh1 pairs at 4.25 Å. The spins form alternating (100) layers, 2.5 Å apart. Only some starts reach its moments, and DFT often gives such a metal moments that the real one lacks, so this one's may not be real.", "This is the lowest state found from seven collinear starts. The list's distances and energies, per magnetic atom, are from rougher runs with fewer k-points, on the structure relaxed from parallel spins. With the full k-points, this state lies 3.3 meV per magnetic atom below the state without moments. Relaxing the crystal in its magnetic order failed or led to another order, so its structure is not its own minimum. The atoms that count as magnetic here are 1/3 of the Rh."]}}